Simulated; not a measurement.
{"formula": "Ti9ZnIn2", "space_group": "P4/mmm", "property": "Bader charges", "method": {"name": "r²SCAN, with Bader's analysis of the density", "program": "our DFT code", "known_error": "In our tests on over 100 crystals, our DFT code's and VASP's mean charges of an element differed by 0.01 e in the median, and by about 0.3 e at most, in perchlorates, where our DFT code's match a calculation with all the electrons."}, "notes": ["Sites are numbered by element in the order of the structure's list, and are given only where an element's atoms differ by 0.05 e or more.", "A Bader charge is not an oxidation state: in a salt it's usually smaller, and in an alloy it also counts how the atoms share the space.", "Our own script averages the atoms' charges, and gives any maximum of the density on a bond between two like atoms of a non-metal or metalloid to those atoms.", "The remaining notes are on the crystal's structure and ground state.", "r²SCAN can give a metal moments that are too large, or that the real one lacks, and can choose the wrong order."], "caution": "Some of these results are doubtful; see the notes after them.", "values": {"mean_charges_e": null}, "structure": {"cell": {"a": 4.17, "c": 12.421}, "sites": [["Ti", "1a", 0, 0, 0], ["Ti", "2e", 0, 0.5, 0.5], ["Ti", "2g", 0, 0, 0.3269], ["Ti", "4i", 0, 0.5, 0.1563], ["Zn", "1c", 0.5, 0.5, 0], ["In", "2h", 0.5, 0.5, 0.3287]], "relaxed_in": "r²SCAN", "starting_structure": "a calculated one from the Alexandria database"}, "ground_state": {"method": "r²SCAN", "program": "our DFT code", "energy_above_hull_meV_per_atom": 18, "magnetic_order": "ferromagnetic"}, "notes_on_the_results": {"notes": ["A run for this analysis departs from the ground state's: a moment differs by 2.21 μB. So one of the two isn't converged, or they are in different states. For that reason its figures, which follow, don't count as the crystal's values.", "Bader charges, in e, as each element's mean: Ti +0.55, Zn −1.62 and In −1.65.", "Where an element's atoms differ, their charges by site are: Ti1 +0.43, Ti2 +0.54, Ti3 +0.59 and Ti4 +0.56.", "The atoms' regions have mean volumes, in Å³, of: Ti 15.3, Zn 22.6 and In 27.9."]}, "run_times": {"this_property": ["Our DFT code, r²SCAN single point with Bader charges (12 atoms, 392 k-points, spin-polarised): 4.1 min on 16 vCPUs (AMD EPYC)."]}}